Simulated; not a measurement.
{"formula": "KLaTeS", "space_group": "R3m", "property": "electric field gradients and quadrupole couplings", "method": {"name": "r²SCAN+rVV10", "program": "dft", "known_error": "In our tests on 74 crystals, 83 quadrupole couplings of various elements lay typically 10% from the measured ones, and within 25% four times in five, though small ones can be far off."}, "notes": ["The gradients are for atoms at rest. Vzz is the tensor's principal value of largest size. A coupling is the size of eQVzz/h, for the isotope's tabulated quadrupole moment Q (Stone, IAEA, INDC(NDS)-0833, 2021).", "Spin–orbit coupling is left out, which can move the gradients at and beside Te. In our tests it moved some heavy elements' by next to nothing, and Bi's in Bi₂Se₃ by over half.", "The remaining notes are on the crystal's structure and ground state.", "The gap in r²SCAN+rVV10 is typically 20 to 30% too narrow, by our tests.", "With spin–orbit coupling a gap in r²SCAN+rVV10 is usually too narrow, so it needn't be nearer the real one than the gap without."], "structure": {"cell": {"a": 4.459, "c": 23.127}, "sites": [["K", "3a", 0, 0, 0], ["La", "3a", 0, 0, 0.4846], ["Te", "3a", 0, 0, 0.2344], ["S", "3a", 0, 0, 0.7572]], "relaxed_in": "r²SCAN+rVV10", "starting_structure": "a calculated one from the Alexandria database"}, "values": {"sites": {"K": {"Vzz_1e21_V_per_m2": -0.74, "asymmetry": 0.0, "isotope": "39K", "quadrupole_coupling_size_MHz": 1.08, "highest_NQR_line_MHz": 0.542}, "La": {"Vzz_1e21_V_per_m2": 4.94, "asymmetry": 0.0, "Vzz_axis": "along c", "isotope": "139La", "quadrupole_coupling_size_MHz": 24.6, "highest_NQR_line_MHz": 5.27}, "Te": {"Vzz_1e21_V_per_m2": 2.81, "asymmetry": 0.0}, "S": {"Vzz_1e21_V_per_m2": -0.165, "asymmetry": 0.0, "isotope": "33S", "quadrupole_coupling_size_MHz": 0.278, "highest_NQR_line_MHz": 0.139}}}, "ground_state": {"method": "r²SCAN+rVV10", "program": "dft", "energy_above_hull_meV_per_atom": 27, "magnetic_order": "none"}, "run_times": {"this_property": ["r²SCAN+rVV10 single point with electric field gradients (4 atoms, 338 k-points): 15 s on 4 vCPUs (Intel Xeon)."]}}